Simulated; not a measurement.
{"formula": "CaScCu2Si2", "space_group": "P-3m1", "property": "optical response and colour of a metal", "method": {"name": "r²SCAN", "program": "dft", "known_error": "In our tests on 21 metals, its reflectance near 633 nm missed the measured one by 4 percentage points in the median, but by 19 to 28 in copper, TiN and AuAl₂, and in an earlier test by 38 in VN."}, "notes": ["The spectrum is that of independent particles, without local fields or spin–orbit coupling. The free electrons' damping isn't calculated, but taken as 0.1 eV. The transitions between bands are smeared by 0.1 eV, and their lifetimes, which would smooth peaks and dips, are left out.", "A reflectance is a flat surface's at normal incidence, and the colour is that of its mirror reflection in daylight. They and ε are means over polarisations. The film is free-standing and has that mean ε, and the sunlight is AM1.5G. The sphere is far smaller than the wavelength, and a value for a range is a mean over photon energy.", "r²SCAN puts the filled d bands of Cu too high, so any transitions from them begin too low, in a true metal by some tenths of an eV.", "The lowest plasmon is taken as the first energy at which ε₁ rises through zero with an ε₂ under 2, or under 5 if that zero is sharp. The strongest peak of energy loss can lie far higher. Over 8 eV ε₁ often grazes zero, so the plasmon can be many eV wide, and another zero could have counted. Its energy hasn't been tested against measurement."], "values": {"unscreened_plasma_energy_of_free_electrons_eV": 3.62, "least_unscreened_plasma_energy_over_polarisations_eV": 3.03, "polarisation_of_plasmon_and_onset": "across c", "lowest_plasmon_eV": 14.78, "interband_onset_eV": null, "reflectance_percent": {"450 nm": 43, "550 nm": 53, "633 nm": 55, "650 nm": 54}, "permittivity_at_633_nm": {"ε1": 6.7, "ε2": 22}, "interband_ε2": {"0.5 eV": 18, "0.75 eV": 7.7, "1 eV": 8.2, "1.25 eV": 17, "1.5 eV": 19, "2 eV": 22, "3 eV": 9.9, "5 eV": 8.8}, "colour_CIELAB": {"L*": 77, "a*": 0, "b*": 10, "C*": 10}, "sunlight_absorbed_by_an_opaque_piece_percent": 51, "daylight_through_a_10_nm_film_percent": 26, "width_of_hyperbolic_range_eV": 0.12, "absorption_of_a_small_sphere_in_water_um2_per_um3": {"400 to 700 nm": 18, "700 to 1350 nm": 6.0}, "mean_interband_ε2_from_800_to_2500_nm": 13}, "structure": {"cell": {"a": 4.146, "c": 7.088}, "sites": [["Ca", "1a", 0, 0, 0], ["Sc", "1b", 0, 0, 0.5], ["Cu", "2d", "1/3", "2/3", 0.3047], ["Si", "2d", "1/3", "2/3", 0.7095]], "relaxed_in": "r²SCAN", "starting_structure": "a calculated one from the Alexandria database"}, "ground_state": {"method": "r²SCAN", "program": "dft", "energy_above_hull_meV_per_atom": 0, "magnetic_order": "none"}, "notes_on_the_results": {"notes": ["The free electrons' plasma energy is 3.62 eV (3.9 across c and 3.0 along c). The plasmon is given for light polarised across c, where the crystal conducts best. That polarisation's ε₁ first rises through zero at 1.06 eV, but with an ε₂ of 7.7 that is too damped to count as a plasmon. The lowest zero that is sharp, or has little loss, is the plasmon at 14.78 eV.", "Up to 8 eV, the mean ε₂ of the transitions between bands has local peaks of 20 at 1.4 eV and 22 at 2.0 eV. For light polarised across c, the ε₂ of the transitions between bands is already over 1 at 0.3 eV, the lowest energy that is looked at, so no onset is given. A clear window, in which it stays under 1 just above the plasmon, is looked for only where the plasmon lies under 5 eV.", "At 633 nm, by axis, ε is 14 + 24i across c and −6.9 + 18i along c. Depending on the polarisation, it reflects 52% across c and 61% along c, a contrast of 9 points.", "Between 0.5 and 5 eV, a small sphere of it in water absorbs with its most prominent peak at 1.03 eV, where its cross-section for each volume is 9.0 μm² per μm³ and ε is −1.3 + 8.0i for the polarisation that absorbs most. By 5 eV that cross-section has risen further, to 57. The sphere's plasmon needs ε₁ near −3.5 and a small ε₂.", "From 0.71 eV to 0.83 eV the crystal is hyperbolic: ε₁ is negative for one polarisation and positive for another, and in both larger in size than ε₂. The loss matters least at 0.75 eV, where ε is −17 + 12i across c and 12 + 8.0i along c. Its lower end is set by the positive ε₁, and just beyond it ε is 8.0 + 8.1i along c. Its upper end is set by the negative ε₁, and just beyond it ε is −9.9 + 10i across c."]}, "run_times": {"this_property": ["r²SCAN single point with independent-particle optics (6 atoms, 648 k-points, 76 bands, k·p interpolation between the k-points): 37 s on 4 vCPUs (AMD EPYC)."]}}